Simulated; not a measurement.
{"material": "amorphous SiO₂/largely crystalline HfO₂ with an oxide layer of 50% Ge and 50% La, at 3.6×10¹⁴ cations/cm²", "family": "thinner and thicker dipole layers between amorphous silica and largely crystalline hafnia", "design": {"dopant": "La", "codopant": "Ge", "share": 50, "cations": 4}, "added_cations_1e14_per_cm2": {"Ge": 1.81, "La": 1.81}, "method": "Learned potentials made this structure. NEP89 quenched the two films, and PET-MAD relaxed them, and then, with every mass set to 25 u, melted the middle of the stack at 5000 K, held it at 3200 K for 4.5 ps, cooled it to 1400 K in 9 ps and then to 100 K, and relaxed it. r²SCAN at 500 eV (PAW, Γ point, dipole correction) then relaxed it for up to 12 steps, towards 0.12 eV/Å. Atoms tagged 0 stayed where the potentials put them, and those tagged 2 moved as one body. The undoped stacks' and crystalline oxides' values were calculated beforehand in the DFT code, with the same PAW files. A threshold shift is the vacuum step of a blank, which is the same stack with a layer of HfO₂, less this stack's. The blank's layer has as many cations as this one. What HSE06 adds to the blank is taken from a blank with eight. No cell was tested for whether bonds still join the silica to the hafnia.", "check_against_measurements": "At this dose the method failed its check. With La, Al and Y, mean shifts from the blank were 0.165 V off, where predicting no shift gives 0.166, though the three came out in the measured order. From the stack with no layer, which wasn't the check's zero, they were 0.05 V off. The measured values were interpolated or scaled from other doses, and the other elements and quantities are unchecked at this one. No measured shift was compared for Ge. Measured with La alone, in other stacks: −55 mV for each 10¹⁴/cm² (Suarez-Segovia et al., IEEE Electron Device Letters), and −0.35 V from a cap of unknown dose (Sato et al., VLSI Symposium 2008).", "limits": "There is no silicon channel, gate metal or fixed charge, and the layer was put at the interface by hand. The potentials have no explicit long-range electrostatics. PET-MAD's energies favour large dipoles more than r²SCAN's do, so it probably exaggerates differences between layers. The slab's free faces can set its gap. The melt's height is fixed by an assumed volume for each oxide, which the added thickness mostly repeats.", "note": "This is one small glass. Its step scatters from glass to glass by 0.6 to 1.2 V, depending on the layer, so only the mean of many is a prediction. A state's shares are as the DFT code divides it among the atoms, and another division would give other shares.", "zero_of_the_shifts": "The blank only adds HfO₂ to HfO₂, which should shift nothing, yet its vacuum step lies 0.21 ± 0.05 V from that of the stack with no layer, for an unknown cause. So the zero of these shifts is unsure by about that much, and those from the blank were mostly more negative than the measured ones.", "threshold_shift_of_all_cells_V": {"mean": -0.225, "standard_error": 0.069, "cells": 127, "mean_from_the_stack_with_no_layer": -0.007}, "r2SCAN": {"vacuum_step_hafnia_less_silica_eV": -1.505, "slab_gap_eV": 4.15, "highest_filled_state_shares": {"O": 0.94, "Si": 0.03, "Hf": 0.01, "La": 0.02, "Ge": 0.0}, "lowest_empty_state_shares": {"O": 0.56, "Si": 0.01, "Hf": 0.36, "La": 0.01, "Ge": 0.06}, "threshold_shift_V": 0.518, "largest_force_left_eV_per_angstrom": 0.093, "dopants": {"Ge": {"effective_coordination_number": 4.03, "oxygen_bond_angstrom": 1.773, "share_of_its_oxygens_on_Si": 0.38, "share_of_its_oxygens_on_Hf": 0.75}, "La": {"effective_coordination_number": 5.02, "oxygen_bond_angstrom": 2.447, "share_of_its_oxygens_on_Si": 0.64, "share_of_its_oxygens_on_Hf": 0.64}}, "Si_O_Si_bridges": 42, "oxygens_on_one_Si": 13, "O_O_bonds": 0}, "structure_from_the_learned_potentials": {"cell_angstrom": [10.5, 10.5, 28.0], "elements": "O O Si O O O O O O Si Si O Si Si Si O O O Si O O O Si O O O Si Si O O Si O O O Si O Si O O Si O O O O O Si O Si O Si Si O O Si Si Si O O O O O Si O O O O Si Si O O O O Hf Hf O Hf O O Hf O Hf O O Hf Hf O Hf O Hf O O O O O O Hf O O O O O Hf O Hf O O Hf Hf O O Hf O O O O O O O O O Hf O O O O Hf O O Hf Hf Hf O O Hf O Hf Hf O O O O O Hf O O La La Ge O O O O Ge O O", "tags": "10000100011111010100010000011110100100011101110110011100100100010010101011121212111122212122221111112211112121212221212212112212111122222222112211111111111", "positions_angstrom": [[5.456, 4.209, 10.332], [2.27, 1.735, 8.514], [4.449, 5.534, 6.316], [8.019, 7.15, 5.323], [8.524, 3.012, 6.548], [0.166, 3.374, 11.207], [5.318, 6.712, 5.575], [0.569, 9.319, 8.764], [6.514, 10.289, 7.814], [2.812, 0.718, 9.741], [2.074, 8.951, 11.364], [5.74, 8.573, 9.782], [8.246, 1.178, 11.989], [3.519, 9.728, 15.782], [6.81, 8.898, 8.631], [8.42, 1.94, 13.406], [5.598, 1.404, 5.951], [8.322, 9.056, 9.253], [6.651, 0.181, 6.216], [6.735, 7.722, 7.521], [9.37, 0.597, 7.967], [2.955, 5.629, 10.566], [8.494, 4.187, 7.66], [1.124, 5.967, 8.439], [9.398, 8.479, 7.014], [2.342, 7.92, 7.292], [1.857, 1.486, 6.926], [9.391, 3.136, 10.256], [4.062, 1.383, 10.575], [1.216, 8.511, 12.678], [6.625, 3.683, 11.358], [7.057, 4.287, 8.361], [4.857, 1.768, 13.217], [2.818, 5.676, 6.222], [5.484, 4.293, 8.706], [0.341, 5.878, 10.96], [4.62, 2.615, 6.448], [8.17, 0.663, 5.779], [8.886, 5.684, 7.244], [5.245, 8.604, 11.341], [4.52, 8.486, 16.38], [5.663, 10.117, 11.796], [1.88, 10.378, 6.694], [1.876, 0.039, 10.939], [9.005, 1.587, 10.609], [1.607, 6.286, 10.003], [4.791, 5.529, 7.911], [0.391, 4.726, 12.08], [6.408, 10.38, 14.466], [1.972, 9.331, 7.927], [1.638, 6.504, 6.972], [8.129, 3.996, 10.881], [2.466, 8.464, 15.215], [5.136, 1.116, 11.774], [9.27, 1.555, 6.644], [6.573, 7.714, 5.901], [1.692, 7.886, 10.226], [0.367, 1.914, 6.367], [4.869, 4.063, 5.716], [6.602, 1.946, 11.376], [4.868, 2.918, 8.05], [9.285, 6.987, 6.362], [3.149, 9.836, 8.919], [6.219, 4.289, 12.758], [9.59, 3.572, 8.688], [6.321, 9.27, 5.429], [5.195, 0.92, 14.662], [9.541, 9.507, 8.27], [6.209, 2.256, 15.344], [3.066, 2.214, 6.129], [3.631, 8.618, 11.636], [0.346, 6.641, 5.971], [6.497, 7.453, 16.481], [10.034, 2.247, 17.07], [10.082, 3.467, 18.644], [3.138, 0.825, 21.139], [3.827, 10.41, 14.348], [8.388, 9.916, 20.661], [3.366, 1.737, 17.622], [6.636, 7.511, 22.674], [0.927, 5.082, 14.803], [6.638, 5.411, 19.051], [10.236, 5.945, 19.009], [4.788, 4.693, 18.604], [10.137, 6.072, 21.151], [3.134, 4.698, 22.624], [8.391, 3.408, 22.247], [2.96, 0.527, 19.077], [4.889, 8.659, 22.245], [5.219, 2.904, 17.698], [1.389, 7.188, 20.858], [4.886, 1.943, 20.854], [4.888, 7.19, 20.856], [3.135, 9.948, 22.607], [2.913, 5.779, 14.958], [8.144, 9.745, 17.946], [6.925, 0.885, 18.396], [0.238, 7.048, 15.13], [1.302, 5.502, 16.923], [9.933, 8.777, 18.208], [10.136, 7.51, 22.673], [3.138, 6.071, 21.151], [3.067, 5.838, 18.882], [1.482, 4.325, 18.603], [8.595, 0.952, 16.339], [3.187, 3.33, 18.936], [6.637, 6.075, 21.148], [3.136, 6.836, 16.641], [10.141, 2.258, 22.667], [7.944, 3.323, 17.203], [8.388, 8.662, 22.246], [10.209, 3.657, 15.591], [8.393, 4.667, 20.668], [1.392, 1.942, 20.849], [1.383, 9.914, 20.66], [6.955, 8.292, 18.299], [6.64, 9.954, 22.617], [1.598, 2.622, 17.147], [4.893, 9.915, 20.661], [10.142, 4.7, 22.625], [1.326, 9.818, 18.5], [3.138, 2.255, 22.674], [6.753, 6.201, 15.006], [10.325, 9.806, 14.794], [4.883, 4.664, 20.668], [4.887, 3.407, 22.249], [4.64, 0.683, 16.346], [6.638, 4.701, 22.619], [8.368, 10.413, 14.518], [8.476, 4.823, 18.533], [10.36, 7.074, 17.293], [4.935, 6.03, 17.087], [8.386, 7.191, 20.856], [10.14, 0.823, 21.141], [6.638, 2.261, 22.67], [1.388, 8.658, 22.245], [6.638, 0.825, 21.142], [3.14, 7.508, 22.677], [10.137, 9.952, 22.616], [8.389, 1.942, 20.854], [5.693, 7.293, 12.111], [7.917, 8.929, 16.039], [1.39, 3.407, 22.247], [1.388, 4.663, 20.666], [8.386, 10.166, 12.441], [7.824, 4.29, 14.578], [4.137, 5.705, 12.537], [0.912, 8.565, 14.381], [9.864, 5.027, 13.317], [10.359, 0.731, 18.57], [1.757, 7.972, 17.747], [2.336, 10.453, 16.761], [6.673, 2.029, 17.062], [1.761, 4.611, 12.973], [8.53, 6.191, 17.057]]}, "structure_after_r2SCAN": {"cell_angstrom": [10.5, 10.5, 28.0], "elements": "O O Si O O O O O O Si Si O Si Si Si O O O Si O O O Si O O O Si Si O O Si O O O Si O Si O O Si O O O O O Si O Si O Si Si O O Si Si Si O O O O O Si O O O O Si Si O O O O Hf Hf O Hf O O Hf O Hf O O Hf Hf O Hf O Hf O O O O O O Hf O O O O O Hf O Hf O O Hf Hf O O Hf O O O O O O O O O Hf O O O O Hf O O Hf Hf Hf O O Hf O Hf Hf O O O O O Hf O O La La Ge O O O O Ge O O", "tags": "10000100011111010100010000011110100100011101110110011100100100010010101011121212111122212122221111112211112121212221212212112212111122222222112211111111111", "positions_angstrom": [[5.438, 4.225, 10.32], [2.27, 1.735, 8.514], [4.449, 5.534, 6.316], [8.019, 7.15, 5.323], [8.524, 3.012, 6.548], [0.148, 3.452, 11.214], [5.318, 6.712, 5.575], [0.569, 9.319, 8.764], [6.514, 10.289, 7.814], [2.828, 0.737, 9.713], [2.077, 9.004, 11.306], [5.724, 8.607, 9.772], [8.222, 1.282, 11.952], [3.405, 10.014, 15.653], [6.81, 8.898, 8.631], [8.399, 2.092, 13.34], [5.598, 1.404, 5.951], [8.322, 9.052, 9.25], [6.651, 0.181, 6.216], [6.735, 7.722, 7.521], [9.37, 0.597, 7.967], [2.957, 5.639, 10.569], [8.494, 4.187, 7.66], [1.124, 5.967, 8.439], [9.398, 8.479, 7.014], [2.342, 7.92, 7.292], [1.857, 1.486, 6.926], [9.386, 3.184, 10.256], [4.082, 1.429, 10.498], [1.123, 8.619, 12.562], [6.62, 3.741, 11.333], [7.057, 4.287, 8.361], [4.852, 1.926, 13.092], [2.818, 5.676, 6.222], [5.484, 4.293, 8.706], [0.336, 5.964, 10.895], [4.62, 2.615, 6.448], [8.17, 0.663, 5.779], [8.886, 5.684, 7.244], [5.23, 8.663, 11.329], [4.4, 8.793, 16.284], [5.642, 10.183, 11.766], [1.88, 10.378, 6.694], [1.883, 0.095, 10.903], [9.015, 1.635, 10.583], [1.638, 6.315, 9.976], [4.791, 5.529, 7.911], [0.36, 4.837, 12.03], [6.325, 10.515, 14.46], [1.972, 9.331, 7.927], [1.638, 6.504, 6.972], [8.124, 4.056, 10.862], [2.364, 8.741, 15.088], [5.139, 1.184, 11.701], [9.27, 1.555, 6.644], [6.573, 7.714, 5.901], [1.772, 7.913, 10.171], [0.367, 1.914, 6.367], [4.869, 4.063, 5.716], [6.615, 2.005, 11.32], [4.868, 2.918, 8.05], [9.285, 6.987, 6.362], [3.149, 9.836, 8.919], [6.204, 4.376, 12.715], [9.59, 3.572, 8.688], [6.321, 9.27, 5.429], [5.145, 1.117, 14.562], [9.541, 9.507, 8.27], [6.154, 2.454, 15.202], [3.066, 2.214, 6.129], [3.618, 8.676, 11.656], [0.346, 6.641, 5.971], [6.406, 7.75, 16.325], [9.9, 2.558, 16.957], [9.968, 3.811, 18.494], [3.025, 1.214, 20.913], [3.756, 10.646, 14.211], [8.275, 10.306, 20.434], [3.237, 2.082, 17.406], [6.523, 7.901, 22.447], [0.829, 5.354, 14.709], [6.526, 5.759, 18.83], [10.102, 6.305, 18.802], [4.688, 5.015, 18.388], [10.024, 6.462, 20.924], [3.021, 5.088, 22.398], [8.278, 3.797, 22.02], [2.85, 0.892, 18.866], [4.776, 9.049, 22.018], [5.112, 3.217, 17.496], [1.276, 7.578, 20.632], [4.773, 2.333, 20.627], [4.775, 7.58, 20.629], [3.022, 10.338, 22.381], [2.813, 6.049, 14.865], [8.011, 10.044, 17.917], [6.789, 1.207, 18.324], [0.107, 7.336, 14.969], [1.148, 5.862, 16.77], [9.818, 9.114, 18.132], [10.023, 7.9, 22.447], [3.025, 6.461, 20.924], [2.963, 6.189, 18.648], [1.355, 4.66, 18.406], [8.458, 1.219, 16.283], [3.074, 3.681, 18.712], [6.524, 6.464, 20.921], [3.02, 7.151, 16.53], [10.028, 2.648, 22.441], [7.824, 3.606, 17.074], [8.275, 9.052, 22.019], [10.051, 3.982, 15.51], [8.28, 5.056, 20.441], [1.279, 2.332, 20.622], [1.27, 10.304, 20.434], [6.8, 8.6, 18.183], [6.527, 10.344, 22.39], [1.455, 2.954, 16.965], [4.78, 10.305, 20.435], [10.029, 5.09, 22.398], [1.208, 10.162, 18.317], [3.025, 2.644, 22.447], [6.617, 6.488, 14.862], [10.286, 10.103, 14.689], [4.77, 5.054, 20.442], [4.774, 3.797, 22.022], [4.53, 0.953, 16.217], [6.525, 5.091, 22.392], [8.294, 10.623, 14.483], [8.36, 5.155, 18.337], [10.197, 7.459, 17.11], [4.838, 6.337, 16.886], [8.273, 7.581, 20.63], [10.027, 1.213, 20.914], [6.525, 2.65, 22.443], [1.275, 9.048, 22.019], [6.525, 1.215, 20.916], [3.027, 7.898, 22.45], [10.024, 10.342, 22.389], [8.276, 2.332, 20.628], [5.691, 7.37, 12.113], [7.952, 9.148, 15.99], [1.277, 3.796, 22.02], [1.275, 5.052, 20.439], [8.301, 10.276, 12.431], [7.767, 4.589, 14.486], [4.128, 5.795, 12.56], [0.821, 8.827, 14.246], [9.809, 5.236, 13.214], [10.239, 1.082, 18.471], [1.603, 8.319, 17.581], [2.201, 10.785, 16.572], [6.568, 2.302, 16.934], [1.702, 4.732, 12.956], [8.402, 6.491, 16.85]]}, "run_times": ["melt and quench of 2 cells with the learned potential PET-MAD, 64 runs (155 atoms): 2,180 to 5,433 s each on 4 vCPUs (AMD EPYC, Intel Xeon).", "r²SCAN relaxation, 128 runs (155 atoms): 104 to 811 s each on 16 vCPUs (AMD EPYC, Intel Xeon).", "HSE06 single point, 4 runs (155 atoms): 494 to 588 s each on 16 vCPUs (AMD EPYC)."]}